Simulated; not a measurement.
{"series": "C in place of Si at the grain boundaries of TiSi2 (C54)", "what_changes": "the boundary", "about": "These values are gathered from the members' own records, and the series may have further members that aren't given here. A pair of members is compared in the methods that have both. The methods disagree on it if two put it in opposite orders, each by more than any stated margin, and it's otherwise too close to tell if one is within that margin. Signs are counted likewise. A percentage is null where the mean size is within the margin. Agreement between methods doesn't show that they're right.", "quantities": [{"quantity": "segregation energy, in eV: the guest's lowest form at the boundary less its lowest in the bulk, so negative where it's bound", "methods_and_checks": ["r²SCAN relaxations, from a learned potential's search, with the other methods as single points on those structures, scaled to their own lattices. They're at 0 K, with one guest in a small periodic cell. A guest is kept to its named sort of site, in the bulk too, though it may prefer another. In our tests on 6 cases in conducting compounds, twice the area moved the lowest segregation energy by 0.03 eV on average (3% of the mean size, and at most 0.05 eV), and the change in the work of separation by 0.02 eV on average (2% of the mean size, and at most 0.03 eV). Harder searches on other potentials found a form over 0.05 eV lower, in the bulk or at the boundary, in 1 of 20 random cases, and on the faces in 1 of 20. The wider cells were of NiAl, RuAl and TiN, the searches were in those, ZrN and TaN, and neither had a silicide or an antisite. Too few measurements could be compared to pass or fail our segregation energies in conducting compounds. Against the only one, a loosely measured free energy in NiAl, r²SCAN bound the guest too strongly, by 438% of the measured size."], "members": [{"member": "(011) twin boundary", "r²SCAN": -0.54, "PBEsol": -0.78, "RPBE": -0.6}, {"member": "(101) twin boundary", "r²SCAN": -1.58, "PBEsol": -1.52, "RPBE": -1.51}, {"member": "(131) twin boundary", "r²SCAN": -1.52, "PBEsol": -1.38, "RPBE": -1.41}, {"member": "(113) twin boundary", "r²SCAN": -1.82, "PBEsol": -1.9, "RPBE": -1.64}], "agreement": {"margin": 0.05, "all methods": {"on_each_member's_sign": {"agree": 4, "disagree": 0}, "on_each_pair's_order": {"agree": 6, "disagree": 0}}, "PBEsol against r²SCAN": {"on_each_member's_sign": {"agree": 4, "disagree": 0}, "on_each_pair's_order": {"agree": 6, "disagree": 0}, "mean_difference": -0.03, "mean_absolute_difference_as_percent_of_the_mean_size": 9.5, "mean_absolute_difference_in_changes_between_members_as_percent_of_their_mean_size": 32.8}, "RPBE against r²SCAN": {"on_each_member's_sign": {"agree": 4, "disagree": 0}, "on_each_pair's_order": {"agree": 6, "disagree": 0}, "mean_difference": 0.075, "mean_absolute_difference_as_percent_of_the_mean_size": 7.7, "mean_absolute_difference_in_changes_between_members_as_percent_of_their_mean_size": 19.5}}}, {"quantity": "change in the ideal work of separation, in eV for each guest, when the boundary is parted into two free faces, with the guest in its lowest form on or just under either face", "methods_and_checks": ["r²SCAN relaxations, from a learned potential's search, with the other methods as single points on those structures, scaled to their own lattices. They're at 0 K, with one guest in a small periodic cell. A guest is kept to its named sort of site, in the bulk too, though it may prefer another. In our tests on 6 cases in conducting compounds, twice the area moved the lowest segregation energy by 0.03 eV on average (3% of the mean size, and at most 0.05 eV), and the change in the work of separation by 0.02 eV on average (2% of the mean size, and at most 0.03 eV). Harder searches on other potentials found a form over 0.05 eV lower, in the bulk or at the boundary, in 1 of 20 random cases, and on the faces in 1 of 20. The wider cells were of NiAl, RuAl and TiN, the searches were in those, ZrN and TaN, and neither had a silicide or an antisite. Too few measurements could be compared to pass or fail our changes to cohesion in conducting compounds. r²SCAN had the right sign for 0 of 2 guests that mechanical tests find to strengthen NiAl's boundaries, or for 2 of 2 with the guest left where the cut finds it. No other compound was checked."], "members": [{"member": "(011) twin boundary", "note": "Relaxed again without the guest, the host of the lowest form on the faces ends in another form, 0.29 eV below the clean parted cell in r²SCAN. The guest's energies there count from that host. If it takes that form only once the guest has gone, they're too high by as much.", "r²SCAN": -2.0, "PBEsol": -1.99, "RPBE": -1.87}, {"member": "(101) twin boundary", "note": "The host's moves on the faces count from a stored cell, which moves by up to 0.6 Å with no guest. In r²SCAN, on the faces, the cell without the guest is magnetic, which may be an artefact.", "r²SCAN": -1.0, "PBEsol": -1.01, "RPBE": -1.01}, {"member": "(131) twin boundary", "r²SCAN": -0.3, "PBEsol": -0.38, "RPBE": -0.38}, {"member": "(113) twin boundary", "note": "A form that counts on the faces moves three or more of the host's atoms by over 0.6 Å in this narrow cell, so its energy may depend on the coverage. So its faces are metastable, and the value of a guest that disturbs them is unsure by up to about 0.5 eV. ", "r²SCAN": -0.75, "PBEsol": -0.76, "RPBE": -0.88}], "agreement": {"margin": 0.05, "all methods": {"on_each_member's_sign": {"agree": 4, "disagree": 0}, "on_each_pair's_order": {"agree": 6, "disagree": 0}}, "PBEsol against r²SCAN": {"on_each_member's_sign": {"agree": 4, "disagree": 0}, "on_each_pair's_order": {"agree": 6, "disagree": 0}, "mean_difference": -0.0225, "mean_absolute_difference_as_percent_of_the_mean_size": 2.7, "mean_absolute_difference_in_changes_between_members_as_percent_of_their_mean_size": 5.0}, "RPBE against r²SCAN": {"on_each_member's_sign": {"agree": 4, "disagree": 0}, "on_each_pair's_order": {"agree": 6, "disagree": 0}, "mean_difference": -0.0225, "mean_absolute_difference_as_percent_of_the_mean_size": 8.6, "mean_absolute_difference_in_changes_between_members_as_percent_of_their_mean_size": 15.9}}}]}